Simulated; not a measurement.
{"formula": "Rb2NpTa3O12", "space_group": "R-3m", "property": "orbital make-up of the electronic states", "method": {"name": "r²SCAN, with Löwdin's projections of the states", "program": "our DFT code", "known_error": "In our tests on 61 crystals, our DFT code and VASP agreed within 0.05 eV on a centre and 1 point on a share nine times in ten, but another choice of orbitals often changes a share by 10 to 60% of itself, and typically moves a centre by 0.1 eV, or by 0.3 for an early metal's d and 0.7 for a metal's p."}, "notes": ["Our DFT code projects the states on free atoms' orbitals, made orthogonal by Löwdin's method, and our own script averages over energy, so counts and shares are approximate.", "A shell's centre is the mean energy of the middle 80% of its filled states, over all its element's atoms, and its marks are the means around their 10% and 90% points. Its count includes its share of the bonds, so a formally empty shell has one too.", "What a shell has below the lowest energy that is counted, as in the 2s bands of N, O and F, is left out, so its count can be short.", "Energies are from the valence-band top, and states are counted down to −12 eV, or −17 for Rb 4p. A shell may have gaps between its marks, so its centre is a mean and needn't be a level. Weight in a distant band can pull a mark far out, and the centre too.", "In reality the 5f states of Np are much changed by spin–orbit coupling and by correlation, which are left out, so their figures are only a rough guide.", "The shares of the highest filled and the lowest empty state are means over any states that are degenerate with them. Those within 0.3 eV can differ, since a flatter band nearby can outweigh that state.", "The rest of the states lies in shells that aren't named, such as most elements' outer s, or in no orbital, as between the atoms. Most metals' empty p shells aren't projected on, so their neighbours' counts and shares take in part of that weight.", "The d shell of Np is wide enough to take in part of the neighbours' states, so its weight in the filled states can be too high.", "These states are calculated without spin–orbit coupling, which would split Rb 4p and Ta 5d.", "The remaining notes are on the crystal's structure and ground state.", "Where empty 5f levels set the gap, that in r²SCAN can be far narrower than a hybrid functional's, and we haven't tested it against measurement.", "With spin–orbit coupling a gap in r²SCAN is usually too narrow, so it needn't be nearer the real one than the gap without."], "values": {"filled_shells": {"Rb 4p": {"electrons_per_atom": 6.0, "centre_eV": -9.24, "lower_mark_eV": -9.3, "upper_mark_eV": -9.2}, "Np 6d": {"electrons_per_atom": 1.7, "centre_eV": -3.74, "lower_mark_eV": -4.9, "upper_mark_eV": -1.7}, "Np 5f": {"electrons_per_atom": 3.5, "centre_eV": -2.44, "lower_mark_eV": -3.8, "upper_mark_eV": -0.8}, "Ta 5d": {"electrons_per_atom": 2.3, "centre_eV": -3.48, "lower_mark_eV": -5.0, "upper_mark_eV": -1.5}, "O 2p": {"electrons_per_atom": 4.8, "centre_eV": -2.23, "lower_mark_eV": -4.5, "upper_mark_eV": -0.5}}, "shares_within_0.3_eV_of_the_valence_band_top_percent": {"O 2p": 94, "Np 5f": 2, "Ta 5d": 1, "the rest": 3}, "shares_within_0.3_eV_of_the_conduction_band_bottom_percent": {"Np 5f": 100}, "shares_of_the_highest_filled_state_percent": {"O 2p": 87, "Np 5f": 7, "the rest": 5}, "shares_of_the_lowest_empty_state_percent": {"Np 5f": 100}}, "structure": {"cell": {"a": 7.39, "c": 18.759}, "sites": [["Rb", "6c", 0, 0, 0.3941], ["Np", "3a", 0, 0, 0], ["Ta", "9d", 0.5, 0, 0.5], ["O", "18h", 0.1255, 0.8745, 0.185], ["O", "18h", 0.1276, 0.8724, 0.9379]], "relaxed_in": "r²SCAN", "starting_structure": "a calculated one from the Alexandria database"}, "ground_state": {"method": "r²SCAN", "program": "our DFT code", "energy_above_hull_meV_per_atom": 33, "magnetic_order": "none"}, "notes_on_the_results": {"notes": ["The highest energy at which Rb 4p holds most of the states is −9.11 eV, and the next band begins 3.85 eV above that."]}, "run_times": {"this_property": ["Our DFT code, r²SCAN single point with density of states (18 atoms, 5×5×5 k-mesh, 9×9×9 k-mesh for the density of states): 14 s on 16 vCPUs (AMD EPYC)."]}}